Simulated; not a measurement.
{"step": "NH3* + Cl* → NH2* + HCl*", "face": "NiAl(100)", "about": "Part of a network of reactions for the thermal atomic layer deposition of NiAl on itself. The slab was cut from the crystal at rev-vdW-DF2's lattice (a = 2.881 Å), and is 8.6 Å thick, with its lowest 57% of atoms held and Al outermost. In rev-vdW-DF2 its surface energy is 26% above that of the lowest face that was tried, (110), at chemical potentials midway between those of the film's equilibria with its two neighbouring solids. In rev-vdW-DF2's tests of this slab with Cl, CO and an adatom, a finer k-mesh than the energies' moved an energy of adsorption by up to 0.02 eV (1.4%), a wider cell (where the site was the same) by 0.007 eV (0.4%), and more held layers by 0.03 eV (1.9%), where the percentages are of those energies' mean size.", "method": "Plane-wave PAW DFT in our DFT code. rev-vdW-DF2 made the structures and vibrations, from starts that learned potentials proposed, and r²SCAN+rVV10, optB88-vdW and RPBE are single points on those structures. optB88-vdW is close kin to rev-vdW-DF2, so their agreement shows little, and RPBE has no dispersion, so it binds large fragments too weakly. A star marks what is adsorbed. Each fragment is alone in its cell on a clean face, where a film that grows is crowded and rough. Energies are electronic, with no zero-point energy unless they say so. The slab is Al48Ni36, with its lowest 48 atoms held, in a cell of 1.00 nm² by 25 Å, with a dipole correction. Its k-mesh is 2×2 shifted for structures and 3×3 shifted for energies, which are extrapolated from a Gaussian smearing of 0.2 eV. Each energy had a search for lower electronic states. rev-vdW-DF2's also tested for a magnet, and the other methods have spin only where it found one. Wavenumbers are with the slab held still, so by the reduced mass the stretch of a bond to one of its atoms is too low, by up to about half where that atom is much the lighter. Reactants and products are each at their lowest found, and apart, from runs that aren't among those timed here. Atoms count as bonded within 1.22 times the sum of their covalent radii plus 0.1 Å, and hollows of different stacking aren't told apart.", "search": "The learned potential PET-MAD began 18 scans and 40 guesses with the bonds half made, and refined the lowest, which it also tried at 24 other places. Another learned potential climbed from 32 copies of the lowest tops. DFT tried 2 of the lowest paths, and a lower one may exist. Moves between sites and conformers are taken to be faster than the step. One calculator jumped between all these structures, which is the likely cause of any warning on its trajectory's energy.", "known_errors": ["Against 15 barriers of small molecules on Ru, Rh, Ir and NiAl, derived from measurements (three are those of functionals that match molecular beams, one of them RPBE), the mean absolute error was 0.41 eV (46% of the mean size) in rev-vdW-DF2, 0.50 (55%) in r²SCAN+rVV10, 0.35 (39%) in optB88-vdW and 0.16 (18%) in RPBE. On average rev-vdW-DF2 put the 7 from the gas 0.56 eV (77%) too low, the 5 splittings on the surface 0.29 eV (31%) too low and the 3 recombinations 0.28 eV (22%) too high. In rev-vdW-DF2, 29 differences between them of over 0.2 eV (0.87 on average) were 58% off, and 86% had the right sign. So rev-vdW-DF2 missed our pass mark (0.2 eV and 25%, with differences under 50% off and 85% right in sign). RPBE met it. Trends between faces are barely tested. No measured case had a halogen, a precursor or a large ligand, or was on Mo or a silicide.", "A random 162 steps were searched again on PET-MAD alone, about three times as hard and from another seed. In rev-vdW-DF2 its top was over 0.1 eV lower (about 14% of a typical barrier) in 24, and that much higher in 11. Only 10 of the lower ones were converged saddles that lead to the products, and those were at most 0.5 eV lower.", "As a test of the program alone, VASP made r²SCAN+rVV10 single points on the same structures for 1099 steps of smaller fragments without spin. Its barriers differed from our DFT code's by a mean 0.004 eV (0.6% of their mean size), and by at most 0.03."], "outcome": "The top is a saddle that was converged on DFT's forces, with a negative curvature along its mode. DFT relaxations from its two sides gave the structures before and after it. Those could stop at 0.05 eV/Å, so either may be a shelf and no true minimum.", "top_above_the_reactants_eV": {"rev-vdW-DF2": 1.75, "r²SCAN+rVV10": 1.85, "optB88-vdW": 1.76, "RPBE": 1.82, "range": "0.10 eV, 6% of their mean size (0.10 eV without RPBE)"}, "rates": {"about": "By transition-state theory, at kT/h over the highest in free energy of the top and the two sides, with no tunnelling, diffusion or count of equivalent paths. Where two fragments meet, a constant is per site, and is to be multiplied by both coverages. The adsorbate's atoms vibrate harmonically on a rigid slab, with imaginary modes and those under 50 cm⁻¹ raised to that, which understates the entropy of what is loosely bound.", "°C": [200, 300, 400], "forward": {"rev-vdW-DF2_zero_point_change_to_the_top_eV": -0.15, "rev-vdW-DF2_prefactor_over_the_top_at_300_°C_per_s": "8.6e+11", "log10_rate_constant_per_s": {"rev-vdW-DF2": [-5.1, -2.1, 0.0], "r²SCAN+rVV10": [-6.2, -3.0, -0.8], "optB88-vdW": [-5.3, -2.3, -0.1], "RPBE": [-5.8, -2.7, -0.5], "range": [1.1, 0.9, 0.8], "range_without_RPBE": [1.1, 0.9, 0.8]}}}, "in_rev-vdW-DF2": {"apart": {"NH3*": "N to 1 Al", "Cl*": "Cl to 2 Al", "NH2*": "N to 2 Al"}, "along_the_path": {"before": {"eV_against_the_top_on_the_structures_mesh": -1.87, "parting_N1–H4_Å": 1.04, "forming_H4–Cl5_Å": 2.54, "bonded": "N to 1 Al; Cl to 1 Al"}, "top": {"eV_against_the_top_on_the_structures_mesh": 0.0, "parting_N1–H4_Å": 1.74, "forming_H4–Cl5_Å": 1.39, "bonded": "N to 2 Al; Cl to 1 Al"}, "after": {"eV_against_the_top_on_the_structures_mesh": -0.47, "parting_N1–H4_Å": 3.74, "forming_H4–Cl5_Å": 1.33, "bonded": "N to 2 Al"}}, "at_the_top": {"bonds_to_the_slab_Å": {"N1–Al(s)": [2.0, 2.31], "Cl5–Al(s)": [2.58]}, "own_bonds_Å": {"N1–H2": 1.03, "N1–H3": 1.03, "H4–Cl5": 1.39}, "bader_charge_e": -0.96, "bader_charges_e": {"N1": -1.5, "H2": 0.35, "H3": 0.35, "H4": 0.35, "Cl5": -0.51}, "work_function_eV": {"clean": 4.22, "with_it": 3.75}, "largest_move_of_a_slab_atom_Å": 0.13, "wavenumbers_cm-1": "210i 66 95 133 207 323 446 593 708 882 967 1471 1725 3242 3332", "structure_Å": "N1 0.00 0.00 1.67; H2 -0.80 0.44 2.14; H3 0.79 0.04 2.34; H4 0.37 -1.62 2.19; Cl5 1.08 -2.77 2.50; Al(s) 0.61 0.97 0.03; Al(s) -0.91 -1.27 -0.03; Al(s) 1.51 -2.93 -0.04"}}, "notes": ["HCl* has no energy, as it relaxed to Cl* + H*."], "notes_on_the_results": {"doubts": ["The minimum just before the top, with the reactants side by side, lies 0.12 eV below them apart, so the barrier from there is that much higher."]}, "run_times": ["a search for a fragment's poses with the learned potential PET-MAD (88 atoms): 83 s on 16 vCPUs (AMD EPYC).", "a search for a step's saddles with the learned potential PET-MAD (89 atoms): 1,645 s on 16 vCPUs (Intel Xeon).", "rev-vdW-DF2 search for a saddle and its ends in our DFT code, with the learned potential PET-MAD choosing the steps (89 atoms): 1,566 s on 16 vCPUs (Intel Xeon).", "rev-vdW-DF2 relaxation of a slab in our DFT code (84 atoms): 53 s on 16 vCPUs (Intel Xeon).", "rev-vdW-DF2 single point on a slab in our DFT code, with a search for lower electronic states, 3 runs (84 to 89 atoms): 25 to 516 s each on 16 vCPUs (AMD EPYC, Intel Xeon).", "r²SCAN+rVV10 single point on a slab in our DFT code, with a search for lower electronic states, 2 runs (84 to 89 atoms): 108 to 214 s each on 16 vCPUs (AMD EPYC, Intel Xeon).", "optB88-vdW single point on a slab in our DFT code, with a search for lower electronic states, 2 runs (84 to 89 atoms): 37 to 87 s each on 16 vCPUs (AMD EPYC, Intel Xeon).", "RPBE single point on a slab in our DFT code, with a search for lower electronic states, 2 runs (84 to 89 atoms): 46 to 58 s each on 16 vCPUs (AMD EPYC, Intel Xeon).", "searches for saddles and their ends with a learned potential, and not DFT (89 atoms): 13 s on one shared H100.", "rev-vdW-DF2 force constants of an adsorbate by finite differences in our DFT code (89 atoms): 444 s on 16 vCPUs (AMD EPYC)."]}